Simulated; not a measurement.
{"formula": "LaMnO3", "space_group": "P6_3/mmc", "property": "orbital make-up of the electronic states", "method": {"name": "r²SCAN+U (U = 1.7 eV on Mn), with Löwdin's projections of the states", "program": "our DFT code", "known_error": "In our tests on eleven compounds of Cr to Ni, VASP's U, which acts on other orbitals than our DFT code's, gave the d states 1 to 9 points more of the valence edge, in one made the lowest empty state another band's, and moved the d states' centre up by up to 0.4 eV and the anion's p down by up to 0.6 in the five where those were compared, while another choice of orbitals often changes a share by 10 to 60% of itself."}, "notes": ["Our DFT code projects the states on free atoms' orbitals, made orthogonal by Löwdin's method, and our own script averages over energy, so counts and shares are approximate.", "A shell's centre is the mean energy of the middle 80% of its filled states, over all its element's atoms, and its marks are the means around their 10% and 90% points. Its count includes its share of the bonds, so a formally empty shell has one too.", "What a shell has below the lowest energy that is counted, as in the 2s bands of N, O and F, is left out, so its count can be short.", "Energies are from the Fermi level, and states are counted down to −12 eV. A shell may have gaps between its marks, so its centre is a mean and needn't be a level. Weight in a distant band can pull a mark far out, and the centre too.", "The U lowers the filled states of the shell that it acts on and raises the empty ones, so these figures depend on its size.", "Densities of states are of both spins, and are converged to about 5%, except beside narrow peaks and in dips. Those at the Fermi level are averaged over about 0.1 eV, so beside a steep edge they take in its tail.", "The rest of the states lies in shells that aren't named, such as most elements' outer s, or in no orbital, as between the atoms. Most metals' empty p shells aren't projected on, so their neighbours' counts and shares take in part of that weight.", "The d shell of La is wide enough to take in part of the neighbours' states, so its weight in the filled states and at the Fermi level can be too high.", "The f shell of La is empty in the free atom, so its count is mixed in from other states, and its weight in the filled states and at the Fermi level depends much on the projection.", "The remaining notes are on the crystal's structure and ground state.", "r²SCAN+U can choose the wrong magnetic order, or give one to a crystal that really has none."], "caution": "The crystal's structure or ground state is in some doubt; see the notes after the results.", "values": {"filled_shells": {"La 5d": {"electrons_per_atom": 1.1, "centre_eV": -3.4, "lower_mark_eV": -4.9, "upper_mark_eV": -1.5}, "La 4f": {"electrons_per_atom": 0.2, "centre_eV": -2.21, "lower_mark_eV": -4.0, "upper_mark_eV": -1.2}, "Mn 3d": {"electrons_per_atom": 4.9, "centre_eV": -3.69, "lower_mark_eV": -5.1, "upper_mark_eV": -1.2}, "O 2p": {"electrons_per_atom": 4.9, "centre_eV": -2.76, "lower_mark_eV": -4.7, "upper_mark_eV": -1.2}}, "states_at_the_fermi_level_per_eV_per_atom": 0.017, "mean_states_per_eV_per_atom_in_ranges_from_the_fermi_level": {"−1.5 to 0 eV": 0.6, "−0.3 to 0 eV": 0.075, "0 to 0.3 eV": 0.009, "0 to 1.5 eV": 0.047}, "shares_at_the_fermi_level_percent": {"O 2p": 66, "Mn 3d": 31, "La 5d": 1, "the rest": 2}, "states_at_the_fermi_level_per_eV_per_atom_of_its_element": {"La 5d": 0.001, "La 4f": 0.0, "Mn 3d": 0.026, "O 2p": 0.019}}, "structure": {"cell": {"a": 3.815, "c": 11.355}, "sites": [["La", "2a", 0, 0, 0], ["Mn", "2c", "1/3", "2/3", 0.25], ["O", "2b", 0, 0, 0.25], ["O", "4f", "1/3", "2/3", 0.0873]], "relaxed_in": "r²SCAN+U (U = 1.7 eV on Mn)", "starting_structure": "a calculated one from the Alexandria database"}, "ground_state": {"method": "r²SCAN+U", "program": "our DFT code", "energy_above_hull_meV_per_atom": 109, "magnetic_order": "antiferromagnetic", "kind_of_order_is_decided_in_this_method": false}, "notes_on_the_results": {"notes": ["Within 1.5 eV of the Fermi level the density of states, per eV and atom and averaged over about 0.1 eV, is highest (1.82) at −1.25 eV. It stays above half of that from −1.53 to −1.02 eV, which reaches beyond those 1.5 eV. Within 1.5 eV of the Fermi level it is lowest (0.009) at +0.15 eV.", "The remaining notes are on the crystal's structure and ground state.", "The crystal lies 109 meV per atom above another structure of this formula, a measured one (COD 1006141) in space group Pnma.", "The magnetic order is undecided, since the lowest states are too close to rank with confidence.", "The Mn ions lie on a symmetry axis and, by a rough count from the net moment, may have their d level partly filled, and no run started from a Jahn–Teller distortion that alternates from ion to ion. So r²SCAN+U could have missed a gap that needs such a distortion, or an order of the orbitals or charges.", "The electrons with a U may settle in several states, and this is the lowest that a search found in this cell.", "The crystal comes out as a metal with its U, which suits insulators: a U favours moments, and an order of charges or orbitals that would open a gap can be missed."]}, "run_times": {"this_property": ["Our DFT code, r²SCAN+U single point with density of states (10 atoms, 363 k-points, 2,400-point k-mesh for the density of states, spin-polarised): 50 s on 16 vCPUs (Intel Xeon)."]}}